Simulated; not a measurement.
{"formula": "MoAl5", "space_group": "R-3c", "property": "surface energy and work function", "of": {"face": "(1 0 -1 1)", "terminations": ["Al, with Al at 0.99 Å and Mo at 1.39 Å beneath it as cut", "Al, with Al at 0.34 Å, Al at 0.99 Å and Mo at 1.39 Å beneath it as cut"]}, "method": {"name": "r²SCAN on a slab", "program": "dft", "known_error": "In our r²SCAN tests, work functions were 0.2 eV too low on average and up to 0.7 (37 faces of 16 crystals), and five elements' mean surface energies within 21% of measurement; compounds' are untested."}, "notes": ["The surface stress is rough: in our test on one face of a metal, it went from 0.8 to 1.9 N/m with the mesh and the thickness.", "The cut isn't flat, but goes round some atoms.", "The cut breaks 46.1 Al–Al (2.71 to 2.92 Å) and 16.1 Mo–Al (2.71 to 2.83 Å) bonds per nm², for the two new faces together.", "The slab's two sides differ, so its energy and stress are their means, and any pair of numbers is in the order of the terminations.", "The slab is bare and stoichiometric. A learned potential (PET-OMat) chose its cut and starting positions, from which r²SCAN relaxed it, with its middle held. A reconstruction may have been missed, and no other thickness was tried.", "The remaining notes are on the crystal's structure and ground state.", "A real form can lie above another if it is made at high pressure or temperature. DFT can also misrank two forms, as r²SCAN puts rutile above anatase, and hcp Co above bcc."], "caution": "The crystal's structure or ground state is in some doubt; see the notes after the results.", "values": {"mean_surface_energy_J_per_m2": 1.68, "work_function_eV": [4.34, 4.24], "mean_tensile_surface_stress_averaged_over_directions_N_per_m": 1.1, "outer_atoms_move_out_from_slab_middle_A": [{"Al": -0.4}, {"Al": -0.29}]}, "structure": {"cell": {"a": 4.904, "c": 26.196}, "sites": [["Mo", "6b", 0, 0, 0], ["Al", "12c", 0, 0, 0.169], ["Al", "18e", 0.344, 0, 0.25]], "relaxed_in": "r²SCAN", "starting_structure": "a measured one from the Crystallography Open Database", "slab": {"atoms": 36, "thickness_A": 12.6, "surface_cell": {"a": 4.9, "b": 9.18, "gamma": 105.5}}}, "ground_state": {"method": "r²SCAN", "program": "dft", "energy_above_hull_meV_per_atom": 8, "magnetic_order": "none"}, "notes_on_the_results": {"notes": ["Another cut of this face gives 1.73 J/m², as the mean of its two sides.", "The remaining notes are on the crystal's structure and ground state.", "The crystal lies 8 meV per atom above another structure of this formula, a measured one (COD 1522874) in space group P6_322."]}, "run_times": {"this_property": ["The learned potential PET-OMat, first guess at the structure, which DFT may not use (12 atoms): 8 s on 4 vCPUs (AMD EPYC).", "The learned potential PET-OMat, screening and relaxations of candidate slabs, 3 runs (at most 112 atoms): from 61 s (1 face) to 3.5 min (14 faces) on 16 vCPUs (AMD EPYC), summing to 5.6 min.", "r²SCAN relaxation in a fixed cell, 5 runs (cell with vacuum): from 14 s (24 atoms, 64 k-points, 4 steps) to 64 s (72 atoms, 16 k-points, 6 steps) on 16 vCPUs (AMD EPYC), summing to 3.8 min.", "r²SCAN single point, 9 runs: from 11 s (24 atoms, 144 k-points, cell with vacuum) to 58 s (36 atoms, 72 k-points, cell with vacuum) on 16 vCPUs (AMD EPYC), summing to 5.1 min.", "Together these used 3.9 vCPU-hours.", "These runs were for 5 cuts of its faces together."]}}